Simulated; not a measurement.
{"material": "amorphous Be₀.₉Si₀.₁O₁.₁ on monolayer WS₂", "family": "amorphous insulators on monolayer channels", "design": {"channel": "WS2", "host": "Be", "guest": "Si", "share": 0.1, "nitrogen": 0}, "what": "one cell of amorphous Be₀.₉Si₀.₁O₁.₁", "formula": "Be62O76Si7", "method": "Quenched from the melt with the learned potential PET-MAD, which also gave the vibrations, and relaxed with its cell in r²SCAN (our DFT code). The gap with vibrations is from one snapshot, so its difference from the gap at rest is noisy. A gap is at Γ. It passes over one filled level for every 20 anions, and up to as many empty ones that are spread over fewer than ten atoms. The optical permittivity is from r²SCAN in VASP.", "check_against_measurements": {"summary": "This method failed its check, against 20 barriers for holes by photoemission on MoS₂ and WS₂ of one or more layers. A change of insulator was 1.31 eV off (root mean square), where 0.5 was allowed and predicting no change gives 1.28. The values were 1.0 eV off, and the worst, one each of TiO₂ and ZnO, 2.5 eV. Three changes of channel on silica were 0.95 eV off, against 0.57. Six conduction edges by internal photoemission were from 0.4 eV too low to 1.4 eV too high. These figures are from before hydrogen was tethered to the anions in the melt. The channel's gap, which the barrier for electrons subtracts, is unchecked, as are the density, the permittivity and the bonds.", "properties": {}}, "caveats": ["By our own rule, a cell is partly crystallised if its cations' strongest Bragg peak is over half a perfect crystal's. Glassy ones have 0.15 to 0.4 of it, and some lie between.", "The hybrid's gaps of these glasses can miss those of real films by about 2 eV either way. Silica's is 9.9 eV against a measured 8.9 (Afanas'ev and Stesmans, 2000)."], "quench_ps": 14.4, "partly_crystallised": false, "density_g_cm3": 2.35, "optical_permittivity_zz": 2.575, "gap_ev": {"r2scan": 5.572, "hse06": 6.721, "dielectric_dependent_pbe0": 8.854, "dielectric_dependent_pbe0_with_vibrations": 8.331}, "cations": {"Be": {"anions_around": 3.403, "median_bond_angstrom": 1.593}, "Si": {"anions_around": 4.0, "median_bond_angstrom": 1.635}}, "largest_force_left_ev_angstrom": 0.031, "structure_from_learned_potential": {"lattice_angstrom": [[11.149, 0.0, 0.0], [0.0, 11.149, 0.0], [0.0, 0.0, 11.149]], "sites_fractional": [["O", 0.305, 0.5712, 0.7682], ["O", 0.3731, 0.7714, 0.3905], ["O", 0.845, 0.667, 0.7293], ["Be", 0.7509, 0.9092, 0.9643], ["O", 0.9558, 0.3143, 0.7218], ["O", 0.2899, 0.9488, 0.2325], ["O", 0.2357, 0.4179, 0.6114], ["O", 0.0447, 0.2048, 0.9852], ["O", 0.687, 0.9871, 0.2007], ["O", 0.3007, 0.0803, 0.811], ["Be", 0.9161, 0.4662, 0.0323], ["O", 0.7989, 0.4169, 0.3019], ["O", 0.3912, 0.9256, 0.6402], ["Be", 0.3557, 0.7859, 0.6653], ["Be", 0.8403, 0.3688, 0.6589], ["O", 0.6101, 0.7934, 0.4713], ["O", 0.4537, 0.5375, 0.4272], ["Be", 0.5739, 0.0606, 0.9028], ["O", 0.5124, 0.6028, 0.9867], ["Be", 0.6432, 0.8981, 0.7533], ["Be", 0.3628, 0.649, 0.4642], ["O", 0.1938, 0.2844, 0.1704], ["Si", 0.5465, 0.2788, 0.0103], ["Si", 0.9086, 0.2224, 0.0266], ["O", 0.8091, 0.6529, 0.4417], ["Be", 0.887, 0.981, 0.863], ["Be", 0.2586, 0.0496, 0.9414], ["Be", 0.0855, 0.771, 0.6416], ["O", 0.6328, 0.3836, 0.9537], ["Be", 0.0266, 0.8277, 0.266], ["Si", 0.511, 0.5209, 0.2931], ["O", 0.416, 0.5579, 0.1931], ["Be", 0.3229, 0.228, 0.1419], ["Be", 0.4034, 0.1926, 0.801], ["O", 0.6402, 0.5907, 0.2805], ["O", 0.0035, 0.7488, 0.1639], ["O", 0.6942, 0.6097, 0.8764], ["Be", 0.041, 0.9708, 0.7158], ["O", 0.4324, 0.6769, 0.6082], ["Be", 0.6067, 0.0304, 0.3132], ["Be", 0.5836, 0.5115, 0.8897], ["Be", 0.1306, 0.7033, 0.4409], ["Be", 0.3618, 0.0303, 0.3256], ["Be", 0.7738, 0.5567, 0.5353], ["O", 0.3452, 0.8029, 0.8262], ["Be", 0.8541, 0.8079, 0.7237], ["Be", 0.1396, 0.3239, 0.2862], ["O", 0.1503, 0.6983, 0.8948], ["O", 0.7442, 0.9904, 0.4167], ["O", 0.0419, 0.5414, 0.0474], ["O", 0.6746, 0.803, 0.0304], ["O", 0.6796, 0.0344, 0.9785], ["O", 0.1982, 0.1924, 0.5974], ["O", 0.881, 0.4655, 0.8935], ["O", 0.0824, 0.055, 0.1578], ["Be", 0.5454, 0.2381, 0.2618], ["O", 0.5802, 0.3622, 0.5627], ["Be", 0.7622, 0.5289, 0.2336], ["Be", 0.2785, 0.9568, 0.5642], ["O", 0.8372, 0.5709, 0.1203], ["O", 0.9611, 0.0644, 0.7771], ["Be", 0.27, 0.836, 0.3107], ["Be", 0.4862, 0.8454, 0.4027], ["Be", 0.3292, 0.3847, 0.964], ["Si", 0.3838, 0.6067, 0.0596], ["Be", 0.9027, 0.3564, 0.2388], ["Be", 0.4318, 0.5793, 0.7131], ["Be", 0.0272, 0.7577, 0.8707], ["Be", 0.9698, 0.2127, 0.4038], ["Be", 0.9876, 0.4132, 0.8133], ["O", 0.6363, 0.9844, 0.6236], ["O", 0.2838, 0.512, 0.9981], ["O", 0.9194, 0.7028, 0.9416], ["Be", 0.7049, 0.093, 0.104], ["O", 0.6214, 0.7691, 0.7099], ["O", 0.5254, 0.9706, 0.8102], ["Be", 0.7957, 0.9271, 0.2916], ["O", 0.3157, 0.3344, 0.8292], ["O", 0.8392, 0.4368, 0.5397], ["O", 0.2157, 0.9293, 0.988], ["Be", 0.7593, 0.3619, 0.87], ["Be", 0.9444, 0.0063, 0.1137], ["O", 0.3989, 0.2849, 0.4896], ["Be", 0.5751, 0.7004, 0.5961], ["Be", 0.2209, 0.992, 0.1203], ["O", 0.0246, 0.7226, 0.5303], ["O", 0.6074, 0.2119, 0.1246], ["O", 0.8324, 0.234, 0.9011], ["O", 0.2723, 0.1252, 0.0543], ["O", 0.2261, 0.3545, 0.3945], ["O", 0.0544, 0.1051, 0.4093], ["O", 0.4141, 0.3256, 0.0558], ["Be", 0.0398, 0.0383, 0.2902], ["Be", 0.1623, 0.0936, 0.4976], ["O", 0.8985, 0.3482, 0.1006], ["Be", 0.7021, 0.6557, 0.7337], ["O", 0.0059, 0.8347, 0.7489], ["O", 0.5205, 0.4917, 0.7646], ["Be", 0.7078, 0.7013, 0.3585], ["Be", 0.8388, 0.6078, 0.8599], ["O", 0.5069, 0.1829, 0.9055], ["O", 0.2175, 0.7552, 0.6559], ["Be", 0.9284, 0.1993, 0.7948], ["Be", 0.347, 0.2766, 0.362], ["Be", 0.1478, 0.5594, 0.9526], ["Si", 0.2412, 0.4409, 0.7557], ["Be", 0.4987, 0.2549, 0.5845], ["O", 0.0061, 0.3132, 0.3156], ["O", 0.3251, 0.7345, 0.0637], ["Be", 0.6278, 0.6883, 0.9726], ["Be", 0.3889, 0.9307, 0.7898], ["O", 0.4689, 0.1622, 0.6775], ["O", 0.1375, 0.8032, 0.3447], ["Be", 0.6211, 0.4446, 0.6705], ["Be", 0.8909, 0.7342, 0.5152], ["Be", 0.2647, 0.2958, 0.5425], ["Si", 0.9511, 0.6551, 0.0775], ["O", 0.1533, 0.9894, 0.6372], ["O", 0.1158, 0.4644, 0.8296], ["O", 0.2251, 0.6027, 0.4524], ["Si", 0.7026, 0.9014, 0.527], ["O", 0.7786, 0.8996, 0.8137], ["Be", 0.2205, 0.4729, 0.4784], ["O", 0.8266, 0.8448, 0.5799], ["Be", 0.2678, 0.8042, 0.9598], ["O", 0.6227, 0.1641, 0.3506], ["Be", 0.6831, 0.8495, 0.1587], ["O", 0.8525, 0.1266, 0.1208], ["O", 0.8385, 0.2237, 0.4438], ["O", 0.897, 0.9447, 0.9949], ["O", 0.6602, 0.5805, 0.6113], ["Be", 0.5064, 0.0265, 0.6678], ["O", 0.7454, 0.7965, 0.2688], ["O", 0.7298, 0.3793, 0.737], ["Be", 0.7382, 0.1393, 0.4139], ["O", 0.2785, 0.0278, 0.4493], ["Be", 0.2172, 0.1028, 0.6973], ["Be", 0.4965, 0.3973, 0.4597], ["O", 0.3929, 0.1882, 0.2655], ["O", 0.4921, 0.9695, 0.3526], ["Be", 0.2441, 0.7025, 0.7871], ["Be", 0.8145, 0.3628, 0.4293], ["O", 0.5278, 0.3762, 0.3091], ["O", 0.9367, 0.9429, 0.2659], ["Be", 0.1375, 0.1788, 0.0904]]}, "structure_after_r2scan": {"lattice_angstrom": [[10.986, 0.095, 0.013], [0.095, 11.397, 0.072], [0.013, 0.072, 11.125]], "sites_fractional": [["O", 0.3003, 0.5744, 0.756], ["O", 0.3783, 0.7667, 0.3845], ["O", 0.8467, 0.6694, 0.7308], ["Be", 0.7486, 0.9068, 0.9663], ["O", 0.9575, 0.3115, 0.7264], ["O", 0.2906, 0.9471, 0.2367], ["O", 0.2312, 0.4183, 0.6061], ["O", 0.0435, 0.2038, 0.9824], ["O", 0.6835, 0.9868, 0.1992], ["O", 0.2796, 0.1176, 0.8135], ["Be", 0.9168, 0.4635, 0.0331], ["O", 0.7974, 0.4139, 0.3029], ["O", 0.3943, 0.9137, 0.6456], ["Be", 0.3519, 0.7813, 0.6272], ["Be", 0.8422, 0.3668, 0.6596], ["O", 0.6107, 0.7955, 0.4753], ["O", 0.4546, 0.5326, 0.4261], ["Be", 0.5722, 0.0618, 0.9022], ["O", 0.5124, 0.607, 0.9914], ["Be", 0.6463, 0.8957, 0.7523], ["Be", 0.3659, 0.6436, 0.4555], ["O", 0.1881, 0.2855, 0.1661], ["Si", 0.5461, 0.2793, 0.0059], ["Si", 0.9066, 0.2231, 0.028], ["O", 0.8138, 0.6514, 0.4424], ["Be", 0.8814, 0.9821, 0.8657], ["Be", 0.2623, 0.0606, 0.9384], ["Be", 0.0849, 0.7734, 0.6445], ["O", 0.63, 0.3862, 0.953], ["Be", 0.0243, 0.8235, 0.262], ["Si", 0.5149, 0.517, 0.2929], ["O", 0.4151, 0.5495, 0.1942], ["Be", 0.3225, 0.2343, 0.1392], ["Be", 0.3966, 0.1996, 0.7996], ["O", 0.642, 0.591, 0.2807], ["O", 0.9943, 0.7379, 0.1706], ["O", 0.6949, 0.6113, 0.8792], ["Be", 0.0399, 0.973, 0.7253], ["O", 0.4348, 0.6748, 0.599], ["Be", 0.6025, 0.0316, 0.311], ["Be", 0.5827, 0.5163, 0.8927], ["Be", 0.1307, 0.7039, 0.4388], ["Be", 0.3566, 0.0112, 0.3406], ["Be", 0.777, 0.5545, 0.5342], ["O", 0.3546, 0.7871, 0.8476], ["Be", 0.8554, 0.8079, 0.7251], ["Be", 0.1375, 0.3259, 0.283], ["O", 0.1436, 0.6904, 0.8869], ["O", 0.7469, 0.9897, 0.4161], ["O", 0.0424, 0.5387, 0.0475], ["O", 0.6704, 0.804, 0.0321], ["O", 0.6796, 0.0329, 0.9772], ["O", 0.1886, 0.1969, 0.5845], ["O", 0.8811, 0.4647, 0.8944], ["O", 0.0842, 0.0542, 0.1545], ["Be", 0.5456, 0.2403, 0.2594], ["O", 0.5765, 0.3631, 0.57], ["Be", 0.761, 0.5233, 0.2329], ["Be", 0.2753, 0.9636, 0.5842], ["O", 0.8344, 0.5646, 0.1199], ["O", 0.9543, 0.0652, 0.7817], ["Be", 0.2718, 0.827, 0.3014], ["Be", 0.4907, 0.841, 0.4014], ["Be", 0.3323, 0.3935, 0.9578], ["Si", 0.3817, 0.6071, 0.0636], ["Be", 0.9013, 0.3528, 0.2391], ["Be", 0.431, 0.5831, 0.7095], ["Be", 0.0232, 0.7538, 0.8703], ["Be", 0.9687, 0.2077, 0.4033], ["Be", 0.9883, 0.4101, 0.8153], ["O", 0.6354, 0.9823, 0.6239], ["O", 0.2861, 0.5182, 0.9942], ["O", 0.9153, 0.7007, 0.9447], ["Be", 0.7037, 0.0923, 0.1018], ["O", 0.6159, 0.7688, 0.7134], ["O", 0.5269, 0.9681, 0.8131], ["Be", 0.7949, 0.9263, 0.29], ["O", 0.3235, 0.347, 0.8235], ["O", 0.8414, 0.4342, 0.5388], ["O", 0.2337, 0.9368, 0.9883], ["Be", 0.7581, 0.365, 0.8714], ["Be", 0.9448, 0.0061, 0.1107], ["O", 0.3983, 0.2868, 0.4877], ["Be", 0.5787, 0.7025, 0.5944], ["Be", 0.229, 0.9981, 0.1205], ["O", 0.0275, 0.7248, 0.5326], ["O", 0.6092, 0.212, 0.1202], ["O", 0.8276, 0.2372, 0.904], ["O", 0.2766, 0.1271, 0.058], ["O", 0.2255, 0.3621, 0.3881], ["O", 0.0529, 0.0993, 0.4041], ["O", 0.4122, 0.3279, 0.0502], ["Be", 0.0408, 0.0332, 0.2862], ["Be", 0.161, 0.0945, 0.493], ["O", 0.8985, 0.3461, 0.1013], ["Be", 0.7015, 0.6566, 0.7362], ["O", 0.0048, 0.8373, 0.7502], ["O", 0.5218, 0.501, 0.7668], ["Be", 0.7147, 0.6977, 0.354], ["Be", 0.8406, 0.6071, 0.8614], ["O", 0.5078, 0.1847, 0.9019], ["O", 0.2198, 0.7658, 0.6588], ["Be", 0.9274, 0.1992, 0.801], ["Be", 0.3482, 0.284, 0.3585], ["Be", 0.1461, 0.56, 0.9476], ["Si", 0.2408, 0.4459, 0.7494], ["Be", 0.4963, 0.2553, 0.5865], ["O", 0.0045, 0.3096, 0.3186], ["O", 0.3207, 0.7328, 0.0805], ["Be", 0.6284, 0.6892, 0.9758], ["Be", 0.4211, 0.8841, 0.7869], ["O", 0.4661, 0.1596, 0.6763], ["O", 0.1385, 0.7983, 0.3386], ["Be", 0.6207, 0.4478, 0.6729], ["Be", 0.891, 0.732, 0.5192], ["Be", 0.259, 0.299, 0.5364], ["Si", 0.9485, 0.6491, 0.0793], ["O", 0.1527, 0.9995, 0.651], ["O", 0.1155, 0.4634, 0.8275], ["O", 0.2262, 0.604, 0.4513], ["Si", 0.7024, 0.9024, 0.5254], ["O", 0.7777, 0.897, 0.8148], ["Be", 0.219, 0.4755, 0.4739], ["O", 0.8258, 0.8422, 0.5803], ["Be", 0.2911, 0.8152, 0.9737], ["O", 0.6212, 0.1607, 0.3482], ["Be", 0.678, 0.8515, 0.1596], ["O", 0.8523, 0.1255, 0.1202], ["O", 0.8358, 0.2212, 0.4464], ["O", 0.8965, 0.9419, 0.9964], ["O", 0.6633, 0.583, 0.6116], ["Be", 0.5051, 0.0276, 0.6726], ["O", 0.7417, 0.799, 0.2705], ["O", 0.731, 0.3828, 0.7378], ["Be", 0.7373, 0.1366, 0.4141], ["O", 0.2783, 0.0208, 0.4602], ["Be", 0.2023, 0.1215, 0.6987], ["Be", 0.4988, 0.3955, 0.4605], ["O", 0.397, 0.2057, 0.2601], ["O", 0.4928, 0.9663, 0.3582], ["Be", 0.2495, 0.7061, 0.7921], ["Be", 0.8153, 0.3592, 0.4306], ["O", 0.5399, 0.3769, 0.3112], ["O", 0.9376, 0.9396, 0.2608], ["Be", 0.138, 0.1791, 0.089]]}, "run_times": ["r²SCAN and HSE06 on the channel in our DFT code, 2 runs (3 to 12 atoms): 22 to 28 s each on 16 vCPUs (AMD EPYC, Intel Xeon).", "melt, quench and vibrations of the glass with PET-MAD, 6 runs (145 atoms): 2,583 to 5,007 s each on 4 vCPUs (AMD EPYC).", "r²SCAN relaxation of the glass in our DFT code, 6 runs (145 atoms): 66 to 202 s each on 16 vCPUs (AMD EPYC).", "levels of the glass in our DFT code, once with HSE06 and twice with dielectric-dependent PBE0, 6 runs (145 atoms): 202 to 421 s each on 16 vCPUs (AMD EPYC, Intel Xeon).", "melt and quench of the film with PET-MAD, 16 runs (172 atoms): 2,074 to 4,682 s each on 4 vCPUs (AMD EPYC).", "relaxation of the sheet on the film with PET-MAD and D3, 16 runs (208 atoms): 339 to 946 s each on 4 vCPUs (AMD EPYC).", "r²SCAN+rVV10 relaxation of the stack in our DFT code, 16 runs (208 atoms): 47 to 109 s each on 16 vCPUs (AMD EPYC, Intel Xeon)."]}